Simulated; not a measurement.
{"formula": "Sn3P4", "space_group": "R-3m", "property": "optical response and colour of a metal", "method": {"name": "r²SCAN+rVV10", "program": "dft", "known_error": "In our tests on 21 metals, its reflectance near 633 nm missed the measured one by 4 percentage points in the median, but by 19 to 28 in copper, TiN and AuAl₂, and in an earlier test by 38 in VN."}, "notes": ["The spectrum is that of independent particles, without local fields or spin–orbit coupling. The free electrons' damping isn't calculated, but taken as 0.1 eV. The transitions between bands are smeared by 0.1 eV, and their lifetimes, which would smooth peaks and dips, are left out.", "A reflectance is a flat surface's at normal incidence, and the colour is that of its mirror reflection in daylight. They and ε are means over polarisations. The film is free-standing and has that mean ε, and the sunlight is AM1.5G. The sphere is far smaller than the wavelength, and a value for a range is a mean over photon energy.", "The lowest plasmon is taken as the first energy at which ε₁ rises through zero with an ε₂ under 2, or under 5 if that zero is sharp. The strongest peak of energy loss can lie far higher. Over 8 eV ε₁ often grazes zero, so the plasmon can be many eV wide, and another zero could have counted. Its energy hasn't been tested against measurement."], "values": {"unscreened_plasma_energy_of_free_electrons_eV": 2.48, "least_unscreened_plasma_energy_over_polarisations_eV": 2.42, "polarisation_of_plasmon_and_onset": "none, as they are those of the mean ε", "lowest_plasmon_eV": 16.21, "interband_onset_eV": null, "reflectance_percent": {"450 nm": 46, "550 nm": 46, "633 nm": 44, "650 nm": 45}, "permittivity_at_633_nm": {"ε1": 12, "ε2": 17}, "interband_ε2": {"0.5 eV": 17, "0.75 eV": 18, "1 eV": 18, "1.25 eV": 16, "1.5 eV": 14, "2 eV": 17, "3 eV": 16, "5 eV": 13}, "colour_CIELAB": {"L*": 74, "a*": -2, "b*": 0, "C*": 2}, "sunlight_absorbed_by_an_opaque_piece_percent": 54, "daylight_through_a_10_nm_film_percent": 24, "width_of_hyperbolic_range_eV": 0.0, "absorption_of_a_small_sphere_in_water_um2_per_um3": {"400 to 700 nm": 10, "700 to 1350 nm": 4.3}, "mean_interband_ε2_from_800_to_2500_nm": 17}, "structure": {"cell": {"a": 4.074, "c": 34.93}, "sites": [["Sn", "3a", 0, 0, 0], ["Sn", "6c", 0, 0, 0.1336], ["P", "6c", 0, 0, 0.3709], ["P", "6c", 0, 0, 0.4323]], "relaxed_in": "r²SCAN+rVV10", "starting_structure": "a calculated one from the Alexandria database"}, "ground_state": {"method": "r²SCAN+rVV10", "program": "dft", "energy_above_hull_meV_per_atom": 94, "magnetic_order": "none"}, "notes_on_the_results": {"notes": ["The free electrons' plasma energy is 2.48 eV (2.4 across c and 2.6 along c). The mean ε₁ first rises through zero at 0.40 eV, but with an ε₂ of 22 that is too damped to count as a plasmon. The lowest zero that is sharp, or has little loss, is the plasmon at 16.21 eV.", "Up to 8 eV, the mean ε₂ of the transitions between bands has local peaks of 20 at 0.7 eV, 20 at 2.5 eV and 18 at 4.2 eV. It is already over 1 at 0.3 eV, the lowest energy that is looked at, so no onset is given. A clear window, in which it stays under 1 just above the plasmon, is looked for only where the plasmon lies under 5 eV.", "At 633 nm, by axis, ε is 11 + 12i across c and 15 + 26i along c. Depending on the polarisation, it reflects 40% across c and 53% along c, a contrast of 13 points.", "The absorption of a small sphere of it in water has no strong, clear peak between 0.5 and 5 eV, but rises to 43 μm² per μm³ by 5 eV. The sphere's plasmon needs ε₁ near −3.5 and a small ε₂.", "From 2.77 eV to 4.46 eV, ε₁ is negative for one polarisation and positive for another, and that is the widest of several such stretches. But to count as hyperbolic it has to be larger in size than ε₂ in both, and no such range is 0.05 eV wide. Within that stretch it comes nearest at 3.64 eV, where ε is 7.9 + 15i across c and −4.7 + 16i along c."]}, "run_times": {"this_property": ["r²SCAN+rVV10 single point with independent-particle optics (7 atoms, 432 k-points, 80 bands, k·p interpolation between the k-points): 84 s on 4 vCPUs (Intel Xeon)."]}}